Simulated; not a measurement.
{"formula": "KCuCl2F", "space_group": "I4/mcm", "property": "orbital make-up of the electronic states", "method": {"name": "r²SCAN+U (U = 3 eV on Cu), with Löwdin's projections of the states", "program": "our DFT code", "known_error": "In our tests on eleven compounds of Cr to Ni, VASP's U, which acts on other orbitals than our DFT code's, gave the d states 1 to 9 points more of the valence edge, in one made the lowest empty state another band's, and moved the d states' centre up by up to 0.4 eV and the anion's p down by up to 0.6 in the five where those were compared, while another choice of orbitals often changes a share by 10 to 60% of itself."}, "notes": ["Our DFT code projects the states on free atoms' orbitals, made orthogonal by Löwdin's method, and our own script averages over energy, so counts and shares are approximate.", "A shell's centre is the mean energy of the middle 80% of its filled states, over all its element's atoms, and its marks are the means around their 10% and 90% points. Its count includes its share of the bonds, so a formally empty shell has one too.", "What a shell has below the lowest energy that is counted, as in the 2s bands of N, O and F, is left out, so its count can be short.", "Energies are from the valence-band top, and states are counted down to −12 eV, or −17 for K 3p. A shell may have gaps between its marks, so its centre is a mean and needn't be a level. Weight in a distant band can pull a mark far out, and the centre too.", "The U lowers the filled states of the shell that it acts on and raises the empty ones, so these figures depend on its size.", "The shares of the highest filled and the lowest empty state are means over any states that are degenerate with them. Those within 0.3 eV can differ, since a flatter band nearby can outweigh that state.", "The rest of the states lies in shells that aren't named, such as most elements' outer s, or in no orbital, as between the atoms. Most metals' empty p shells aren't projected on, so their neighbours' counts and shares take in part of that weight.", "The remaining notes are on the crystal's structure and ground state.", "In our tests on five chlorides and bromides, the gap in r²SCAN with a U was up to 1.5 eV too narrow. We have tested no fluoride, whose gap may be several eV too narrow.", "r²SCAN+U can choose the wrong magnetic order, or give one to a crystal that really has none."], "caution": "The crystal's structure or ground state is in some doubt; see the notes after the results.", "values": {"filled_shells": {"K 3p": {"electrons_per_atom": 6.0, "centre_eV": -11.52, "lower_mark_eV": -11.6, "upper_mark_eV": -11.4}, "Cu 3d": {"electrons_per_atom": 9.2, "centre_eV": -3.48, "lower_mark_eV": -5.1, "upper_mark_eV": -1.5}, "Cl 3p": {"electrons_per_atom": 5.7, "centre_eV": -1.52, "lower_mark_eV": -3.8, "upper_mark_eV": -0.7}, "F 2p": {"electrons_per_atom": 5.7, "centre_eV": -3.24, "lower_mark_eV": -5.6, "upper_mark_eV": -1.4}}, "shares_within_0.3_eV_of_the_valence_band_top_percent": {"Cl 3p": 71, "Cu 3d": 20, "F 2p": 5, "the rest": 4}, "shares_within_0.3_eV_of_the_conduction_band_bottom_percent": {"Cu 3d": 65, "Cl 3p": 20, "F 2p": 11, "the rest": 4}, "shares_of_the_highest_filled_state_percent": {"Cl 3p": 72, "Cu 3d": 20, "F 2p": 6, "the rest": 3}, "shares_of_the_lowest_empty_state_percent": {"Cu 3d": 70, "Cl 3p": 15, "F 2p": 12, "the rest": 4}}, "structure": {"cell": {"a": 7.246, "c": 7.715}, "sites": [["K", "4a", 0, 0, 0.25], ["Cu", "4d", 0, 0.5, 0], ["Cl", "8h", 0.2212, 0.7212, 0], ["F", "4b", 0, 0.5, 0.25]], "relaxed_in": "r²SCAN+U (U = 3 eV on Cu)", "starting_structure": "a calculated one, made by putting other elements into a structure from the Materials Project or the Crystallography Open Database and relaxing it with the learned potential PET-OMat"}, "ground_state": {"method": "r²SCAN+U", "program": "our DFT code", "energy_above_hull_meV_per_atom": 30, "magnetic_order": "antiferromagnetic"}, "notes_on_the_results": {"notes": ["The highest energy at which K 3p holds most of the states is −11.38 eV, and the next band begins 4.75 eV above that.", "The remaining notes are on the crystal's structure and ground state.", "The electrons with a U may settle in several states, and this is the lowest that a search found in this cell."]}, "run_times": {"this_property": ["Our DFT code, r²SCAN+U single point with density of states (20 atoms, 4×4×4 k-mesh, 448-point k-mesh for the density of states, spin-polarised): 19 s on 16 vCPUs (AMD EPYC)."]}}